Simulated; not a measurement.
{"formula": "RbYbP4O12", "space_group": "P2_1/c", "property": "orbital make-up of the electronic states", "method": {"name": "r²SCAN, with Löwdin's projections of the states", "program": "our DFT code", "known_error": "In our tests on 61 crystals, our DFT code and VASP agreed within 0.05 eV on a centre and 1 point on a share nine times in ten, but another choice of orbitals often changes a share by 10 to 60% of itself, and typically moves a centre by 0.1 eV, or by 0.3 for an early metal's d and 0.7 for a metal's p."}, "notes": ["Our DFT code projects the states on free atoms' orbitals, made orthogonal by Löwdin's method, and our own script averages over energy, so counts and shares are approximate.", "A shell's centre is the mean energy of the middle 80% of its filled states, over all its element's atoms, and its marks are the means around their 10% and 90% points. Its count includes its share of the bonds, so a formally empty shell has one too.", "What a shell has below the lowest energy that is counted, as in the 2s bands of N, O and F, is left out, so its count can be short.", "Energies are from the valence-band top, and states are counted down to −12 eV, or −17 for Rb 4p. A shell may have gaps between its marks, so its centre is a mean and needn't be a level. Weight in a distant band can pull a mark far out, and the centre too.", "The shares of the highest filled and the lowest empty state are means over any states that are degenerate with them. Those within 0.3 eV can differ, since a flatter band nearby can outweigh that state.", "The rest of the states lies in shells that aren't named, such as most elements' outer s, or in no orbital, as between the atoms. Most metals' empty p shells aren't projected on, so their neighbours' counts and shares take in part of that weight.", "The d shell of Yb is wide enough to take in part of the neighbours' states, so its weight in the filled states can be too high.", "These states are calculated without spin–orbit coupling, which would split Rb 4p and Yb 4f.", "The remaining notes are on the crystal's structure and ground state.", "r²SCAN binds trivalent Yb too weakly, by about 0.6 eV for each Yb atom beyond its usual error, and divalent YbCl₂ by 0.4, in our tests against measurement. It also puts Yb's filled 4f levels too high, which narrows the gap of a compound of divalent Yb or closes it.", "Beside the open 4f shell of trivalent Ce, Eu or Yb, the gap in r²SCAN usually opens at the 4f levels, and was 4 to 8 times too narrow in our tests on five oxides.", "With spin–orbit coupling a gap in r²SCAN is usually too narrow, so it needn't be nearer the real one than the gap without.", "r²SCAN can choose the wrong magnetic order, or give one to a crystal that really has none."], "caution": "The crystal's structure or ground state is in some doubt; see the notes after the results.", "structure": {"cell": {"a": 10.23, "b": 8.811, "c": 12.694, "beta": 124.17}, "sites": [["Rb", "4e", 0.2344, 0.0619, 0.0434], ["Yb", "4e", 0.3159, 0.727, 0.8169], ["P", "4e", 0.0246, 0.0244, 0.2791], ["P", "4e", 0.1988, 0.6123, 0.024], ["P", "4e", 0.3261, 0.1712, 0.3679], ["P", "4e", 0.3892, 0.0919, 0.7419], ["O", "4e", 0.0369, 0.5511, 0.9001], ["O", "4e", 0.0725, 0.5859, 0.7173], ["O", "4e", 0.1347, 0.5938, 0.3022], ["O", "4e", 0.155, 0.157, 0.3447], ["O", "4e", 0.1638, 0.7147, 0.0986], ["O", "4e", 0.2676, 0.0472, 0.5962], ["O", "4e", 0.2798, 0.2101, 0.7554], ["O", "4e", 0.2988, 0.671, 0.9822], ["O", "4e", 0.3709, 0.0265, 0.3358], ["O", "4e", 0.4237, 0.5425, 0.3246], ["O", "4e", 0.4303, 0.2442, 0.4942], ["O", "4e", 0.4759, 0.6768, 0.7433]], "relaxed_in": "r²SCAN", "starting_structure": "a measured one from the Crystallography Open Database"}, "values": {"filled_shells": {"Rb 4p": {"electrons_per_atom": 6.0, "centre_eV": -8.26, "lower_mark_eV": -8.3, "upper_mark_eV": -8.1}, "Yb 5d": {"electrons_per_atom": 1.2, "centre_eV": -3.73, "lower_mark_eV": -6.3, "upper_mark_eV": -1.2}, "Yb 4f": {"electrons_per_atom": 13.0, "centre_eV": -1.16, "lower_mark_eV": -2.2, "upper_mark_eV": -0.1}, "P 3p": {"electrons_per_atom": 1.1, "centre_eV": -5.67, "lower_mark_eV": -10.0, "upper_mark_eV": -1.9}, "O 2p": {"electrons_per_atom": 5.0, "centre_eV": -2.9, "lower_mark_eV": -7.1, "upper_mark_eV": -0.6}}, "shares_within_0.3_eV_of_the_valence_band_top_percent": {"Yb 4f": 64, "O 2p": 34, "the rest": 1}, "shares_within_0.3_eV_of_the_conduction_band_bottom_percent": {"Yb 4f": 95, "O 2p": 4, "the rest": 1}, "shares_of_the_highest_filled_state_percent": {"Yb 4f": 60, "O 2p": 38, "the rest": 1}, "shares_of_the_lowest_empty_state_percent": {"Yb 4f": 96, "O 2p": 3, "the rest": 1}, "other_spins_edge_below_the_valence_band_top_eV": 0.21, "other_spins_edge_above_the_conduction_band_bottom_eV": 5.11, "top_and_bottom_have_opposite_spins": false}, "ground_state": {"method": "r²SCAN", "program": "our DFT code", "energy_above_hull_meV_per_atom": 0, "magnetic_order": "ferromagnetic", "kind_of_order_is_decided_in_this_method": false}, "notes_on_the_results": {"notes": ["The highest energy at which Rb 4p holds most of the states is −8.13 eV, and the next band begins 0.05 eV above that.", "The remaining notes are on the crystal's structure and ground state.", "The magnetic order is undecided, since the lowest states are too close to rank with confidence.", "The ground state's band edges weren't searched for again with spin–orbit coupling, so its gap with that may be too wide."]}, "run_times": {"this_property": ["Our DFT code, r²SCAN single point with density of states, with its SCF unconverged (72 atoms, 3×3×3 k-mesh, 252-point k-mesh for the density of states, spin-polarised): 6.9 min on 16 vCPUs (AMD EPYC).", "Our DFT code, r²SCAN single point with density of states (72 atoms, 3×3×3 k-mesh, 252-point k-mesh for the density of states, spin-polarised): 24 min on 32 vCPUs (Intel Xeon).", "Together these used 15 vCPU-hours."]}}